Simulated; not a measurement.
{"formula": "WS2", "space_group": "P6_3/mmc", "property": "dielectric response", "method": {"name": "r²SCAN perturbation theory for the field, and r²SCAN+rVV10 finite displacements for the vibrations, at 0 K", "program": "dft", "known_error": "In our tests against measurements, in r²SCAN, electronic permittivities over 5, in transition metals' compounds, were typically 16% too high (12 crystals), and static ones under 20 in those compounds were 13% off (10, mostly measured at room temperature)."}, "notes": ["In our tests on crystals that have gaps under 1.5 eV and no Pb or Bi, the electronic permittivity was up to 40% off.", "The indices and the reflectance, at normal incidence, hold well below the gap and above the vibrations, and the polarisability is by Clausius and Mossotti's relation. A single permittivity is a mean over directions, and the single index and the reflectance follow from the mean electronic permittivity. The principal indices are listed lowest first, and the birefringence is their spread.", "Tensors have x along a and y in the plane of a and b, and a Born tensor is that of the atom at its site's listed position, with a row for each direction of the field.", "The listed frequencies are harmonic, at Γ and transverse, with each degenerate set given once. Stability away from Γ wasn't calculated.", "The values leave out spin–orbit coupling.", "The remaining notes are on the crystal's structure and ground state.", "The gap in r²SCAN+rVV10 is typically 20 to 30% too narrow, by our tests."], "values": {"static_permittivity": 10.7, "electronic_permittivity": 10.7, "ionic_permittivity": 0.02, "refractive_index": 3.26, "principal_refractive_indices": [2.331, 3.642, 3.642], "birefringence": 1.311, "reflectance_below_the_gap": 0.282, "electronic_polarisability_Å3_per_formula_unit": 9.9, "static_permittivity_tensor": [[13.3, 0, 0], [0, 13.3, 0], [0, 0, 5.45]], "electronic_permittivity_tensor": [[13.3, 0, 0], [0, 13.3, 0], [0, 0, 5.43]], "born_charges_e": [{"site": "W", "mean": -0.39, "tensor": [[-0.42, 0, 0], [0, -0.42, 0], [0, 0, -0.33]]}, {"site": "S", "mean": 0.19, "tensor": [[0.21, 0, 0], [0, 0.21, 0], [0, 0, 0.16]]}], "infrared_active_frequencies_cm-1": [356, 438], "permittivity_that_each_adds": [0.02, 0.0], "other_optical_frequencies_cm-1": [25, 43, 296, 298, 356, 421, 427, 442], "highest_polar_longitudinal_frequency_cm-1": 438}, "measured": ["The measured highest infrared-active phonon that isn't an LO mode is 438 cm⁻¹, at 300 K, by infrared reflectance, on a pressed pellet (Luttrell et al., arXiv:cond-mat/0601107, 2006).", "The measured refractive index is 2.44, for light of 1,550 nm polarised along c, by spectroscopic ellipsometry, on exfoliated multilayer flakes (Munkhbat et al., ACS Photonics, 2022).", "The measured refractive index is about 3.75, for light of 1,550 nm polarised in the basal plane, by spectroscopic ellipsometry, on exfoliated multilayer flakes (Munkhbat et al., ACS Photonics, 2022).", "The measured birefringence is about 1.31, optically negative, for light of 1,550 nm, by spectroscopic ellipsometry, on exfoliated multilayer flakes (Munkhbat et al., arXiv:2203.13793, 2022).", "A measured frequency includes anharmonicity, which a harmonic one leaves out, and a mode that the measurement doesn't see can lie higher.", "An index that is measured with visible or near-infrared light lies above its long-wavelength limit, and the more so the nearer the light is to the gap.", "Measured on WS2 (3R, R3m): electronic permittivity 6.8 (along c, from reflectance at 0.83 um, at liquid-nitrogen temperature).", "Measured on WS2 (3R, R3m): electronic permittivity 6.8 (along c, 77 K, derived from reflectance at 0.83 um, liquid-nitrogen temperature).", "Measured: highest zone-centre phonon 438.3 cm⁻¹ (powder, 300 K, infrared reflectance).", "Measured: refractive index 3.75 (at 1550 nm, in the basal plane, spectroscopic ellipsometry).", "Measured: refractive index 2.44 (layered, uniaxial, at 1550 nm, along c, spectroscopic ellipsometry)."], "structure": {"cell": {"a": 3.17, "c": 12.492}, "sites": [["W", "2c", "1/3", "2/3", 0.25], ["S", "4f", "1/3", "2/3", 0.6249]], "relaxed_in": "r²SCAN+rVV10", "starting_structure": "a measured one from the Crystallography Open Database"}, "ground_state": {"method": "r²SCAN+rVV10", "program": "dft", "energy_above_hull_meV_per_atom": 0, "magnetic_order": "none"}, "notes_on_the_results": {"notes": ["The lowest optical vibration's kinetic energy is 75% W and 25% S, and the highest one's 75% S and 25% W.", "The structure's symmetry forbids piezoelectricity."]}, "run_times": {"this_property": ["r²SCAN+rVV10 finite-difference Γ-point phonons with their ground state (6 atoms, 243 k-points): 23 s on 16 vCPUs (Intel Xeon).", "r²SCAN DFPT permittivity and Born charges with their ground state (6 atoms, 243 k-points, 400-point k-mesh for the field's response in a reduced basis): 63 s on 4 vCPUs (AMD EPYC).", "Together these used 10 vCPU-minutes."]}}